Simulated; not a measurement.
{"material": "amorphous SiO₂/largely crystalline HfO₂ with an oxide layer of 75% Y and 25% Sc", "family": "dipole layers between amorphous silica and largely crystalline hafnia", "design": {"dopant": "Y", "codopant": "Sc", "share": 25}, "added_cations_1e14_per_cm2": {"Sc": 1.81, "Y": 5.44}, "method": "Learned potentials made this structure. NEP89 quenched the two films, and PET-MAD relaxed them, and then, with every mass set to 25 u, melted the middle of the stack at 5000 K, held it at 3200 K for 4.5 ps, cooled it to 1400 K in 9 ps and then to 100 K, and relaxed it. r²SCAN at 500 eV (PAW, Γ point, dipole correction) then relaxed it for up to 12 steps, towards 0.12 eV/Å. Atoms tagged 0 stayed where the potentials put them, and those tagged 2 moved as one body. The undoped stacks' and crystalline oxides' values were calculated beforehand in the DFT code, with the same PAW files. A threshold shift is the vacuum step of a blank, which is the same stack with a layer of HfO₂, less this stack's.", "check_against_measurements": "This method missed its check: for six elements, differences between mean shifts were 0.32 V off, where 0.25 was allowed and predicting no change gives 0.44. That supports a large change's direction, and not its size. The other quantities are unchecked. Measured with Sc alone, in other stacks: −0.05 V for a whole film of its oxide, with fixed charge taken out (Adachi et al., ECS Transactions 11(4), 157, 2007). Measured with Y alone, in other stacks: −0.14 V for 0.1 nm of its oxide, and −0.22 V for 0.7 nm (Zheng et al., IEEE Transactions on Electron Devices, 2022).", "limits": "There is no silicon channel, gate metal or fixed charge, and the layer was put at the interface by hand. The potentials have no explicit long-range electrostatics. PET-MAD's energies favour large dipoles more than r²SCAN's do, so it probably exaggerates differences between layers. The slab's free faces can set its gap. The melt's height is fixed by an assumed volume for each oxide, which the added thickness mostly repeats.", "note": "This is one small glass. Its step scatters from glass to glass by 0.6 to 1.2 V, depending on the layer, so only the mean of many is a prediction. A state's shares are as the DFT code divides it among the atoms, and another division would give other shares.", "zero_of_the_shifts": "The blank only adds HfO₂ to HfO₂, which should shift nothing, yet its vacuum step lies 0.26 ± 0.05 V from that of the stack with no layer, for an unknown cause. So the zero of these shifts is unsure by about that much, and those from the blank were mostly more negative than the measured ones.", "threshold_shift_of_all_cells_V": {"mean": -0.371, "standard_error": 0.071, "cells": 128, "mean_from_the_stack_with_no_layer": -0.106}, "r2SCAN": {"vacuum_step_hafnia_less_silica_eV": 0.509, "slab_gap_eV": 3.549, "highest_filled_state_shares": {"O": 0.95, "Si": 0.0, "Hf": 0.03, "Y": 0.02, "Sc": 0.0}, "lowest_empty_state_shares": {"O": 0.65, "Si": 0.33, "Hf": 0.0, "Y": 0.02, "Sc": 0.0}, "threshold_shift_V": -1.926, "largest_force_left_eV_per_angstrom": 0.111, "dopants": {"Sc": {"effective_coordination_number": 4.36, "oxygen_bond_angstrom": 2.09, "share_of_its_oxygens_on_Si": 0.56, "share_of_its_oxygens_on_Hf": 0.78}, "Y": {"effective_coordination_number": 5.51, "oxygen_bond_angstrom": 2.265, "share_of_its_oxygens_on_Si": 0.57, "share_of_its_oxygens_on_Hf": 0.53}}, "Si_O_Si_bridges": 39, "oxygens_on_one_Si": 18, "O_O_bonds": 0}, "structure_from_the_learned_potentials": {"cell_angstrom": [10.5, 10.5, 29.0], "elements": "O O O O O O Si O O O O O Si Si O O Si O O Si O O Si Si O O O Si O Si Si O O O O O Si O O O Si O O Si Si Si O Si Si Si Si Si O O Si Si O O O O O Si O O Si O O O O O O O Hf O Hf Hf O Hf Hf Hf O Hf O O O O O O O Hf Hf O Hf Hf O O O O Hf O O O Hf O O O O Hf O O O O O Hf O O O Hf Hf Hf O Hf O O O Hf Hf O O O O O O O O O O Hf Hf O O O Hf O O O O O O O O O Y O O O Sc Y O Y Y Y Sc Y", "tags": "11011101000011110100001111110101011001101010001011111001111110011000000121112121222212212121211121221121211211122111211112222122112212222121112211111111111111111111", "positions_angstrom": [[4.693, 6.438, 11.309], [4.172, 0.107, 14.153], [5.738, 10.232, 6.238], [0.08, 4.684, 14.214], [0.77, 2.137, 15.224], [3.704, 10.158, 10.7], [6.43, 6.566, 7.466], [9.429, 0.707, 13.652], [1.25, 0.537, 7.351], [0.655, 1.933, 5.231], [3.642, 8.702, 6.676], [6.142, 5.999, 8.988], [5.938, 0.524, 17.498], [4.614, 6.018, 9.731], [10.063, 1.295, 9.032], [6.813, 2.406, 11.807], [0.728, 7.141, 7.867], [4.288, 2.247, 10.071], [9.621, 7.134, 5.321], [8.644, 1.46, 8.206], [10.139, 5.967, 7.625], [3.02, 0.403, 5.558], [3.095, 3.311, 10.404], [0.506, 0.846, 14.299], [9.089, 8.731, 13.001], [2.404, 9.058, 18.82], [9.917, 7.291, 11.037], [9.315, 4.492, 13.195], [0.461, 9.756, 5.126], [6.517, 3.278, 13.136], [0.999, 1.764, 8.388], [3.67, 4.676, 9.624], [2.16, 6.698, 7.215], [1.148, 7.598, 9.338], [8.397, 0.435, 11.336], [4.944, 6.432, 6.752], [1.363, 0.512, 5.735], [7.787, 2.2, 9.38], [0.643, 9.81, 11.003], [7.773, 0.113, 7.979], [4.404, 0.677, 9.703], [8.379, 9.39, 5.809], [2.577, 3.588, 11.871], [7.14, 9.61, 6.866], [4.124, 10.233, 6.616], [3.674, 7.267, 7.387], [1.819, 2.31, 9.689], [10.28, 2.947, 6.216], [0.786, 8.166, 10.832], [8.719, 7.412, 12.077], [4.761, 5.826, 12.899], [8.371, 10.169, 12.893], [7.332, 7.657, 11.356], [0.056, 8.493, 7.272], [9.87, 8.713, 5.819], [7.204, 1.386, 10.671], [1.621, 0.575, 17.63], [3.479, 5.45, 13.841], [6.848, 9.926, 18.285], [8.717, 6.074, 13.064], [6.023, 0.381, 10.115], [9.252, 5.818, 6.268], [8.962, 2.128, 6.754], [1.383, 1.25, 12.952], [4.816, 1.319, 14.984], [9.746, 4.379, 5.625], [3.961, 7.389, 8.982], [6.796, 8.162, 7.53], [7.65, 5.815, 6.674], [4.055, 0.388, 8.109], [0.745, 3.134, 7.531], [1.901, 7.78, 11.903], [5.176, 6.694, 22.344], [8.213, 4.192, 19.17], [5.441, 8.895, 14.596], [6.971, 5.444, 18.046], [5.175, 2.81, 23.818], [6.571, 8.452, 19.825], [3.425, 4.106, 23.448], [3.275, 0.382, 19.304], [1.676, 2.81, 23.82], [6.927, 9.357, 23.445], [10.426, 0.327, 22.059], [6.925, 2.856, 21.863], [4.368, 0.262, 17.648], [5.178, 8.062, 23.815], [5.175, 0.002, 23.87], [5.982, 0.38, 15.82], [3.424, 2.855, 21.863], [3.627, 6.124, 16.148], [3.426, 9.356, 23.445], [1.586, 1.118, 20.23], [6.923, 4.106, 23.448], [10.277, 0.759, 18.799], [8.426, 5.591, 16.567], [5.602, 4.286, 19.278], [3.426, 0.328, 22.056], [4.743, 9.333, 19.872], [8.674, 6.692, 22.346], [10.429, 8.107, 21.859], [5.745, 6.74, 13.806], [1.663, 6.986, 20.314], [10.426, 9.354, 23.446], [10.471, 5.646, 18.778], [3.427, 5.579, 22.058], [9.57, 9.458, 19.348], [3.253, 2.492, 18.475], [1.675, 6.692, 22.343], [0.325, 2.874, 18.169], [9.438, 0.403, 17.092], [6.541, 1.964, 17.877], [8.676, 8.061, 23.816], [8.675, 0.003, 23.874], [6.978, 2.687, 19.665], [5.576, 4.454, 12.588], [10.432, 7.878, 17.431], [10.426, 2.854, 21.866], [10.343, 7.603, 19.581], [10.476, 3.952, 19.771], [3.761, 3.619, 19.93], [1.886, 4.229, 20.133], [5.177, 1.443, 22.345], [3.427, 8.105, 21.861], [1.675, 5.252, 23.871], [5.175, 5.252, 23.872], [2.008, 2.433, 16.876], [1.676, 1.442, 22.347], [8.677, 2.811, 23.82], [1.819, 6.948, 15.831], [5.006, 1.767, 20.253], [8.672, 5.252, 23.874], [6.924, 5.578, 22.058], [5.748, 5.51, 16.373], [6.929, 8.107, 21.86], [1.675, 8.06, 23.814], [6.928, 0.33, 22.057], [1.676, 0.002, 23.873], [3.458, 7.603, 19.665], [10.425, 4.106, 23.449], [3.512, 6.326, 18.111], [5.322, 6.881, 20.246], [8.605, 7.004, 20.302], [8.678, 1.444, 22.348], [10.423, 5.578, 22.06], [4.125, 8.13, 15.893], [9.74, 3.513, 12.002], [1.12, 9.924, 14.738], [8.797, 1.713, 20.09], [7.863, 3.912, 13.842], [3.64, 2.163, 15.658], [5.751, 2.371, 14.185], [7.094, 7.385, 18.234], [1.914, 8.976, 16.604], [7.24, 8.171, 15.398], [2.181, 4.394, 16.07], [6.787, 9.981, 13.113], [1.975, 3.972, 13.939], [2.504, 9.68, 12.666], [4.363, 8.53, 12.935], [5.568, 8.778, 11.294], [0.204, 5.714, 16.597], [8.532, 8.999, 17.08], [7.235, 6.19, 15.07], [0.008, 1.525, 11.362]]}, "structure_after_r2SCAN": {"cell_angstrom": [10.5, 10.5, 29.0], "elements": "O O O O O O Si O O O O O Si Si O O Si O O Si O O Si Si O O O Si O Si Si O O O O O Si O O O Si O O Si Si Si O Si Si Si Si Si O O Si Si O O O O O Si O O Si O O O O O O O Hf O Hf Hf O Hf Hf Hf O Hf O O O O O O O Hf Hf O Hf Hf O O O O Hf O O O Hf O O O O Hf O O O O O Hf O O O Hf Hf Hf O Hf O O O Hf Hf O O O O O O O O O O Hf Hf O O O Hf O O O O O O O O O Y O O O Sc Y O Y Y Y Sc Y", "tags": "11011101000011110100001111110101011001101010001011111001111110011000000121112121222212212121211121221121211211122111211112222122112212222121112211111111111111111111", "positions_angstrom": [[4.615, 6.384, 11.26], [4.117, 0.083, 13.986], [5.738, 10.232, 6.238], [0.053, 4.669, 14.059], [0.658, 2.14, 15.101], [3.649, 10.152, 10.651], [6.43, 6.566, 7.466], [9.376, 0.652, 13.5], [1.25, 0.537, 7.351], [0.655, 1.933, 5.231], [3.642, 8.702, 6.676], [6.142, 5.999, 8.988], [5.915, 0.508, 17.285], [4.599, 5.986, 9.694], [10.059, 1.303, 9.013], [6.803, 2.36, 11.744], [0.728, 7.141, 7.867], [4.292, 2.248, 10.059], [9.621, 7.134, 5.321], [8.644, 1.46, 8.206], [10.139, 5.967, 7.625], [3.02, 0.403, 5.558], [3.092, 3.309, 10.358], [0.429, 0.828, 14.209], [9.019, 8.672, 12.828], [2.409, 9.014, 18.593], [9.814, 7.315, 10.807], [9.291, 4.473, 13.048], [0.461, 9.756, 5.126], [6.508, 3.257, 13.05], [0.999, 1.764, 8.388], [3.658, 4.652, 9.528], [2.16, 6.698, 7.215], [1.198, 7.597, 9.315], [8.363, 0.381, 11.202], [4.944, 6.432, 6.752], [1.363, 0.512, 5.735], [7.754, 2.216, 9.33], [0.602, 9.808, 10.908], [7.773, 0.113, 7.979], [4.376, 0.679, 9.694], [8.379, 9.39, 5.809], [2.574, 3.597, 11.815], [7.14, 9.61, 6.866], [4.124, 10.233, 6.616], [3.674, 7.267, 7.387], [1.837, 2.294, 9.664], [10.28, 2.947, 6.216], [0.713, 8.166, 10.774], [8.641, 7.37, 11.886], [4.732, 5.766, 12.828], [8.309, 10.111, 12.746], [7.247, 7.603, 11.181], [0.056, 8.493, 7.272], [9.87, 8.713, 5.819], [7.171, 1.354, 10.596], [1.593, 0.529, 17.426], [3.486, 5.357, 13.788], [6.825, 9.918, 18.065], [8.686, 6.033, 12.857], [5.987, 0.36, 10.052], [9.252, 5.818, 6.268], [8.962, 2.128, 6.754], [1.335, 1.258, 12.88], [4.737, 1.304, 14.812], [9.746, 4.379, 5.625], [3.961, 7.389, 8.982], [6.796, 8.162, 7.53], [7.65, 5.815, 6.674], [4.055, 0.388, 8.109], [0.745, 3.134, 7.531], [1.734, 7.753, 11.917], [5.15, 6.636, 22.094], [8.192, 4.15, 18.96], [5.394, 8.858, 14.471], [6.948, 5.444, 17.894], [5.149, 2.752, 23.567], [6.569, 8.427, 19.591], [3.399, 4.048, 23.197], [3.29, 0.344, 19.115], [1.65, 2.752, 23.569], [6.901, 9.299, 23.194], [10.4, 0.269, 21.808], [6.899, 2.798, 21.612], [4.338, 0.272, 17.432], [5.152, 8.004, 23.565], [5.149, -0.056, 23.619], [5.928, 0.344, 15.613], [3.397, 2.797, 21.612], [3.596, 6.07, 15.995], [3.4, 9.298, 23.194], [1.559, 1.035, 19.994], [6.897, 4.048, 23.197], [10.251, 0.7, 18.593], [8.4, 5.58, 16.394], [5.585, 4.246, 19.062], [3.4, 0.27, 21.805], [4.733, 9.302, 19.652], [8.647, 6.634, 22.095], [10.403, 8.048, 21.608], [5.707, 6.732, 13.673], [1.641, 6.946, 20.068], [10.4, 9.296, 23.196], [10.438, 5.595, 18.559], [3.401, 5.52, 21.808], [9.5, 9.398, 19.112], [3.226, 2.471, 18.274], [1.649, 6.634, 22.092], [0.272, 2.8, 17.993], [9.453, 0.349, 16.857], [6.519, 1.952, 17.628], [8.65, 8.003, 23.566], [8.649, -0.055, 23.624], [6.95, 2.645, 19.43], [5.582, 4.428, 12.472], [10.421, 7.835, 17.216], [10.4, 2.796, 21.615], [10.314, 7.538, 19.347], [10.42, 3.908, 19.576], [3.724, 3.619, 19.708], [1.833, 4.173, 19.913], [5.151, 1.385, 22.094], [3.401, 8.047, 21.61], [1.649, 5.194, 23.62], [5.149, 5.194, 23.621], [1.939, 2.39, 16.742], [1.649, 1.384, 22.096], [8.651, 2.753, 23.569], [1.812, 6.91, 15.634], [4.984, 1.713, 20.007], [8.646, 5.194, 23.623], [6.898, 5.52, 21.807], [5.732, 5.495, 16.209], [6.903, 8.049, 21.609], [1.649, 8.002, 23.564], [6.902, 0.272, 21.806], [1.65, -0.057, 23.622], [3.441, 7.562, 19.448], [10.398, 4.048, 23.198], [3.479, 6.196, 17.959], [5.322, 6.839, 19.987], [8.556, 6.938, 20.04], [8.651, 1.385, 22.098], [10.397, 5.52, 21.809], [4.105, 8.09, 15.775], [9.691, 3.486, 11.855], [1.056, 9.9, 14.596], [8.76, 1.656, 19.85], [7.856, 3.895, 13.732], [3.518, 2.168, 15.394], [5.72, 2.365, 14.09], [7.062, 7.395, 17.98], [1.887, 8.926, 16.426], [7.216, 8.163, 15.206], [2.112, 4.358, 15.932], [6.724, 9.935, 12.944], [1.949, 3.864, 13.874], [2.434, 9.659, 12.602], [4.283, 8.487, 12.82], [5.476, 8.724, 11.191], [0.17, 5.684, 16.384], [8.52, 8.958, 16.874], [7.21, 6.167, 14.926], [-0.051, 1.494, 11.321]]}, "run_times": ["melt and quench of 2 cells with the learned potential PET-MAD, 64 runs (164 atoms): 2,374 to 6,176 s each on 4 vCPUs (AMD EPYC, Intel Xeon).", "r²SCAN relaxation, 128 runs (164 atoms): 116 to 1,543 s each on 16 vCPUs (AMD EPYC, Intel Xeon).", "HSE06 single point, 4 runs (164 atoms): 417 to 856 s each on 16 vCPUs (AMD EPYC, Intel Xeon)."]}